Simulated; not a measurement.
{"title": "Si dissolved in WC", "series": ["Guests in WC, between the sites", "Guests in WC, on the C site", "Guests in WC, on the W site", "Si in conducting carbides, between the sites", "Si in conducting carbides, on a metal's site", "Si in conducting carbides, on a non-metal's site"], "method": "Plane-wave PAW DFT in our DFT code, in a neutral periodic cell of the ideal crystal, of fixed size, at 0 K, with no zero-point energy or spin–orbit coupling. The learned potentials PET-MAD-S 1.6 and PET-OMat-S 1.0 proposed starting structures, and give none of the values. r²SCAN relaxed them with quicker settings: a 2×2×2 k-mesh, a smearing of 0.2 eV, coarser grids, larger cores for a host's late metals, and plane waves that fade out around 390 eV. r²SCAN's energies are single points at those structures, on a 6×6×6 mesh (interpolated from a coarser one) with that cutoff at 390 eV and a search for lower electronic and magnetic states, and are extrapolated from a smearing of 0.1 eV to none. PBEsol, RPBE and optB86b-vdW gave single points on the coarse mesh, with spin only where r²SCAN has moments and with those structures stretched to each one's own lattice, and take r²SCAN's correction for the mesh.", "definitions": "A solution energy is that of putting one guest atom in the crystal, and is positive where that costs energy. The guest comes from diamond-cubic Si. A removed host atom goes to a reservoir at either of two limits. Each is where the host meets that pure element (body-centred cubic W; diamond) or, if that comes first, where the other element's vacancies cost nothing. Each method has its own limits, which are named as in r²SCAN. These are outer bounds, which ignore antisites, the host's other compounds and any that the guest would form. A relaxation volume is by how much the defect would swell the crystal at a fixed shape (which the bulk modulus also assumes), from the cell's pressure. The strain energy is roughly what that swelling would take off the solution energy, and hasn't been taken off. A route's highest saddle includes the making of any vacancy, and so is its activation energy in equilibrium, along its easiest direction. Routes and sites that aren't listed aren't compared, and may be lower.", "known_errors": "These solution energies haven't been checked against measurements. Interstitials' barriers in compounds haven't been checked against measurements. In compounds, activation energies were on average 51% off the measured ones, and 9 of 10 were too high. That misses our mark for the values. In tests, a final mesh 1.6 times as dense moved 9 solution energies by 0.03 eV on average (0.9% of their size, and 0.06 eV at most). Cells of twice the size moved 15 solution energies by 0.05 eV on average (1.4% of their size, and 0.19 eV at most). VASP in our DFT code's place moved 9 solution energies by 0.01 eV on average (0.3% of their size, and 0.03 eV at most).", "doubts": ["Some of these results are doubtful; see the notes after them."], "host": {"name": "WC", "structure": "WC type", "space_group": "P-6m2 (187)", "r²SCAN lattice constants, Å": [2.913, 2.913, 2.836], "r²SCAN bulk modulus, GPa": 404, "supercell": "128 sites, at least 11.34 Å from their images", "formation energy, eV per atom": {"r²SCAN": -0.23, "PBEsol": -0.25, "RPBE": -0.2, "optB86b-vdW": -0.25}, "r²SCAN mean Bader charges, e": {"W": 1.49, "C": -1.49}, "r²SCAN chemical potentials, in eV from the pure elements'": {"W-rich": {"W": 0.0, "C": -0.46}, "C-rich": {"W": -0.46, "C": 0.0}}}, "sites": {"on the W site": {"solution energy, eV": {"against pure W": {"r²SCAN": 4.47, "PBEsol": 4.16, "RPBE": 4.19, "optB86b-vdW": 4.34}, "W-rich": {"r²SCAN": 4.47, "PBEsol": 4.16, "RPBE": 4.19, "optB86b-vdW": 4.34}, "C-rich": {"r²SCAN": 4.01, "PBEsol": 3.67, "RPBE": 3.79, "optB86b-vdW": 3.85}}, "agreement": "r²SCAN, PBEsol, RPBE and optB86b-vdW put its value against pure W from 4.16 to 4.47 eV, a spread of 7% of r²SCAN's value.", "in r²SCAN": {"guest's nearest atoms' distances, Å": {"C": [2.14, 2.14, 2.14, 2.15, 2.43, 2.43], "W": [2.73, 2.73]}, "guest's Bader charge, e": 1.76, "guest's Bader volume, Å³": 7.8, "guest's moment, μB": 0.0, "relaxation volume, Å³": -1.5, "those distances in the perfect crystal, Å": {"C": [2.2, 2.2, 2.2, 2.2, 2.2, 2.2], "W": [2.84, 2.84]}, "guest's distance from the site, Å": 0.21, "largest move of a host atom, Å": 0.06, "strain energy of the fixed cell, eV": 0.0, "atoms around the guest (x y z from it, Å)": "C -1.28 -0.94 -1.44; C 0.18 1.58 -1.44; C -1.28 -0.94 1.44; C 0.18 1.58 1.44; C 1.68 -0.97 -1.46; C 1.68 -0.97 1.46; W -2.73 -0.10 0.00; W -1.28 2.41 0.00; W 0.19 -0.11 -2.81; W 0.19 -0.11 2.81; W -1.27 -2.63 0.00; W 1.64 2.42 0.00; W 1.64 -2.61 0.00; W 3.08 -0.11 0.00; C -2.73 1.58 1.41; C -2.73 1.58 -1.41"}}, "on the C site": {"solution energy, eV": {"against pure C": {"r²SCAN": 3.66, "PBEsol": 3.45, "RPBE": 3.41, "optB86b-vdW": 3.51}, "W-rich": {"r²SCAN": 3.2, "PBEsol": 2.96, "RPBE": 3.01, "optB86b-vdW": 3.02}, "C-rich": {"r²SCAN": 3.66, "PBEsol": 3.45, "RPBE": 3.41, "optB86b-vdW": 3.51}}, "agreement": "r²SCAN, PBEsol, RPBE and optB86b-vdW put its value against pure C from 3.41 to 3.66 eV, a spread of 7% of r²SCAN's value.", "in r²SCAN": {"guest's nearest atoms' distances, Å": {"W": [2.32, 2.32, 2.32, 2.32, 2.32, 2.32], "C": [2.85, 2.85, 2.93, 2.93, 2.93, 2.93, 2.93, 2.93]}, "guest's Bader charge, e": 0.31, "guest's Bader volume, Å³": 9.7, "guest's moment, μB": 0.0, "relaxation volume, Å³": 9.7, "those distances in the perfect crystal, Å": {"W": [2.2, 2.2, 2.2, 2.2, 2.2, 2.2], "C": [2.84, 2.84]}, "guest's distance from the site, Å": 0.0, "largest move of a host atom, Å": 0.12, "strain energy of the fixed cell, eV": 0.09, "atoms around the guest (x y z from it, Å)": "W -1.54 0.89 1.48; W 1.54 0.89 1.48; W -1.54 0.89 -1.48; W 1.54 0.89 -1.48; W 0.00 -1.78 -1.48; W 0.00 -1.78 1.48; C 0.00 0.00 2.85; C 0.00 0.00 -2.85; C 2.93 0.01 0.00; C 1.45 -2.54 0.00; C 1.48 2.53 0.00; C -1.45 -2.54 0.00; C -1.48 2.53 0.00; C -2.93 0.01 0.00"}}, "added, as an interstitial": {"solution energy, eV": {"r²SCAN": 5.55, "PBEsol": 5.53, "RPBE": 5.57, "optB86b-vdW": 5.67}, "agreement": "r²SCAN, PBEsol, RPBE and optB86b-vdW put it from 5.53 to 5.67 eV, a spread of 3% of r²SCAN's value.", "in r²SCAN": {"form": "The guest lies off the sites, 1.68 Å from the nearest.", "guest's nearest atoms' distances, Å": {"C": [1.8, 1.8, 1.8], "W": [2.33, 2.33, 2.33, 2.33, 2.33, 2.33]}, "guest's Bader charge, e": 1.76, "guest's Bader volume, Å³": 5.4, "guest's moment, μB": 0.0, "relaxation volume, Å³": 12.9, "atoms around the guest (x y z from it, Å)": "C 1.56 0.90 0.00; C 0.00 -1.80 0.00; C -1.56 0.90 0.00; W 0.00 1.79 -1.50; W -1.55 -0.89 -1.50; W 0.00 1.79 1.50; W -1.55 -0.89 1.50; W 1.55 -0.89 -1.50; W 1.55 -0.89 1.50; C -1.47 0.85 -2.85; C -1.47 0.85 2.85; C 0.00 -1.70 -2.85; C 1.47 0.85 -2.85; C 1.47 0.85 2.85; C 0.00 -1.70 2.85; C 0.00 3.39 0.00; C -2.93 -1.69 0.00; C 2.93 -1.69 0.00", "strain energy of the fixed cell, eV": 0.16}}}, "compared": {"W-rich": {"lowest of these sites": {"r²SCAN": "C site", "PBEsol": "C site", "RPBE": "C site", "optB86b-vdW": "C site"}, "each route's highest saddle over the guest on its lowest site, eV": {"as an interstitial": {"r²SCAN": 5.3, "PBEsol": 5.01, "RPBE": 5.08, "optB86b-vdW": 5.19}, "by W vacancies": {"r²SCAN": 10.28, "PBEsol": 10.77, "RPBE": 9.77, "optB86b-vdW": 10.53}, "by C vacancies": {"r²SCAN": 5.65, "PBEsol": 5.27, "RPBE": 5.09, "optB86b-vdW": 5.31}}, "lowest of these routes": {"r²SCAN": "as an interstitial", "PBEsol": "as an interstitial", "RPBE": "as an interstitial", "optB86b-vdW": "as an interstitial"}}, "C-rich": {"lowest of these sites": {"r²SCAN": "C site", "PBEsol": "C site", "RPBE": "C site", "optB86b-vdW": "C site"}, "each route's highest saddle over the guest on its lowest site, eV": {"as an interstitial": {"r²SCAN": 4.84, "PBEsol": 4.51, "RPBE": 4.67, "optB86b-vdW": 4.7}, "by W vacancies": {"r²SCAN": 8.89, "PBEsol": 9.29, "RPBE": 8.56, "optB86b-vdW": 9.06}, "by C vacancies": {"r²SCAN": 6.11, "PBEsol": 5.76, "RPBE": 5.5, "optB86b-vdW": 5.8}}, "lowest of these routes": {"r²SCAN": "as an interstitial", "PBEsol": "as an interstitial", "RPBE": "as an interstitial", "optB86b-vdW": "as an interstitial"}}}, "notes_on_the_results": {"doubts": ["The route by W vacancies has doubts, which its own record lists."]}, "run_times": ["r²SCAN relaxation of the perfect supercell, in our DFT code (128 atoms): 47 s on 16 vCPUs (AMD EPYC).", "r²SCAN single points at the full cutoff, on the fine mesh with a search for lower electronic states, and on the coarse mesh, in our DFT code, 6 runs (128 to 129 atoms): 577 to 785 s each on 16 vCPUs (AMD EPYC).", "single points in PBEsol, RPBE, optB86b-vdW, in our DFT code, 4 runs (128 to 129 atoms): 96 to 446 s each on 8 vCPUs (AMD EPYC).", "relaxations of a reference crystal or molecule in each functional, in our DFT code, 8 runs (1 to 8 atoms): 4 to 17 s each on 8 vCPUs (AMD EPYC).", "a search for single sites' forms with the learned potential PET-OMat-S 1.0, which only proposes structures, 2 runs (128 atoms): 60 to 68 s each on 4 vCPUs (AMD EPYC).", "r²SCAN relaxations of one site, in our DFT code, 2 runs (128 atoms): 99 to 120 s each on 8 vCPUs (AMD EPYC).", "a search for forms and paths with the learned potential PET-OMat-S 1.0, which only proposes structures (129 atoms): 2,389 s on 8 vCPUs (AMD EPYC).", "a stretch of the search for the lowest path, which is many r²SCAN relaxations and elastic bands, in our DFT code, 2 runs (129 atoms): 2,114 to 3,749 s each on 16 vCPUs (AMD EPYC, Intel Xeon).", "single points in HSE06, in our DFT code (129 atoms): 37 s on one H200."]}